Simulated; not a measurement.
{"formula": "LaAgIn2", "space_group": "Cmcm", "property": "surface energy and work function", "of": {"face": "(0 0 1)", "terminations": ["LaAg, with In at 1.46 Å beneath it as cut", "In, with In at 0.73 Å beneath it as cut"]}, "method": {"name": "r²SCAN on a slab", "program": "dft", "known_error": "In our r²SCAN tests, work functions were 0.2 eV too low on average and up to 0.7 (37 faces of 16 crystals), and five elements' mean surface energies within 21% of measurement; compounds' are untested."}, "notes": ["The surface stress is rough: in our test on one face of a metal, it went from 0.8 to 1.9 N/m with the mesh and the thickness.", "The cut breaks 18.2 La–In (3.31 to 3.77 Å), 10.9 Ag–In (2.93 to 2.97 Å), 7.3 La–Ag (3.86 Å) and 3.6 In–In (2.93 Å) bonds per nm², for the two new faces together.", "The slab's two sides differ, so its energy and stress are their means, and any pair of numbers is in the order of the terminations.", "The slab is bare and stoichiometric. A learned potential (PET-OMat) chose its cut and starting positions, from which r²SCAN relaxed it, with its middle held. A reconstruction may have been missed, and no other thickness was tried."], "structure": {"cell": {"a": 4.893, "b": 11.24, "c": 7.319}, "sites": [["La", "4c", 0, 0.0923, 0.25], ["Ag", "4c", 0, 0.7998, 0.25], ["In", "8f", 0, 0.3733, 0.0501]], "relaxed_in": "r²SCAN", "starting_structure": "a calculated one from the Alexandria database", "slab": {"atoms": 16, "thickness_A": 14.6, "surface_cell": {"a": 4.89, "b": 6.13, "gamma": 66.5}}}, "values": {"mean_surface_energy_J_per_m2": 0.95, "work_function_eV": [2.66, 3.99], "mean_tensile_surface_stress_averaged_over_directions_N_per_m": 0.4, "outer_atoms_move_out_from_slab_middle_A": [{"La": -0.17, "Ag": -0.4}, {"In": -0.11}]}, "ground_state": {"method": "r²SCAN", "program": "dft", "energy_above_hull_meV_per_atom": 6, "magnetic_order": "none"}, "notes_on_the_results": {"notes": ["Another cut of this face gives 0.98 J/m², as the mean of its two sides."]}, "run_times": {"this_property": ["The learned potential PET-OMat, first guess at the structure, which DFT may not use (8 atoms): 11 s on 4 vCPUs (AMD EPYC).", "The learned potential PET-OMat, screening and relaxations of candidate slabs, 3 runs (at most 112 atoms): from 37 s (1 face) to 2.4 min (13 faces) on 16 vCPUs (AMD EPYC), summing to 3.6 min.", "r²SCAN relaxation in a fixed cell, 5 runs (cell with vacuum): from 32 s (24 atoms, 40 k-points, 5 steps) to 1.9 min (32 atoms, 24 k-points, 5 steps) on 16 vCPUs (Intel Xeon), summing to 5.7 min.", "r²SCAN single point, 9 runs: from 10 s (8 atoms, 1,152 k-points) to 2.4 min (32 atoms, 54 k-points, cell with vacuum) on 16 vCPUs, summing to 7.7 min.", "Together these used 4.6 vCPU-hours.", "These runs were for 5 cuts of its faces together."]}}